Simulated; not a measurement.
{"material": "amorphous Sn₀.₈Dy₀.₂O₁.₉ on GaN", "family": "amorphous insulators on GaN and silicon carbide", "design": {"channel": "GaN", "host": "Sn", "guest": "Dy", "share": 0.2, "nitrogen": 0}, "what": "one cell of amorphous Sn₀.₈Dy₀.₂O₁.₉", "formula": "Dy8Sn32O76", "method": "Quenched from the melt with the learned potential PET-MAD, which also gave the vibrations, and relaxed with its cell in r²SCAN (our DFT code). The gap with vibrations is from one snapshot, so its difference from the gap at rest is noisy. A gap is at Γ. It passes over one filled level for every 20 anions, and up to as many empty ones that are spread over fewer than ten atoms. The optical permittivity is from r²SCAN in VASP.", "check_against_measurements": {"summary": "Barriers for holes were compared with 18 photoemission values from three groups, mostly of simple oxides on GaN. A change of insulator within one group's values was 0.63 eV off, against 1.03 eV for predicting no change, but among the metal oxides alone it was hardly better than predicting no change. Barriers for electrons failed the same check (1.6 eV off, no better than no change), and oxynitrides, the interface's own dipole and the other properties are unchecked.", "properties": {"barrier for holes": {"bar": "missed, with an error in a change of 0.63 eV, where 0.5 was allowed and predicting no change gives 1.03", "least_change_taken_as_resolved": "0.65 eV"}}, "failed": {"barrier for electrons": "an error in a change of 1.63 eV, against a bar of 0.50 and 1.60 for predicting no change"}}, "known_limit": "Against 12 measured cases on GaN and SiC, ten of this method's conduction edges were within about 0.8 eV, as often high as low. MgO's was about 3 eV too low, and that of an oxide of Al and Ti 1.5 eV too high. So a change in the barrier for electrons between insulators was no better than predicting none. Where our DFT code holds a lanthanide's 4f shell in the core, it uses pslibrary's PAW files with an added f projector. That projector was set by agreement with VASP, so a repeat in VASP isn't wholly independent.", "caveats": ["The learned potential treated Dy as Y. DFT has Dy with its 4f shell in the core, so the edges leave out any 4f levels.", "By our own rule, a cell is partly crystallised if its cations' strongest Bragg peak is over half a perfect crystal's. Glassy ones have 0.15 to 0.4 of it, and some lie between.", "The hybrid's gaps of these glasses can miss those of real films by about 2 eV either way. Silica's is 9.9 eV against a measured 8.9 (Afanas'ev and Stesmans, 2000), and MgO's barriers on GaN are 2.3 eV for holes and 0.1 for electrons, against a measured 1.2 and 2.8 (Supardan and colleagues, 2019)."], "quench_ps": 15.0, "partly_crystallised": false, "density_g_cm3": 6.775, "optical_permittivity_zz": 4.064, "gap_ev": {"r2scan": 1.925, "hse06": 2.947, "dielectric_dependent_pbe0": 3.643, "dielectric_dependent_pbe0_with_vibrations": 3.432}, "cations": {"Dy": {"anions_around": 7.0, "median_bond_angstrom": 2.32}, "Sn": {"anions_around": 5.688, "median_bond_angstrom": 2.064}}, "largest_force_left_ev_angstrom": 0.038, "structure_from_learned_potential": {"lattice_angstrom": [[11.616, 0.0, 0.0], [0.0, 11.616, 0.0], [0.0, 0.0, 11.616]], "sites_fractional": [["O", 0.2765, 0.3859, 0.7989], ["O", 0.0589, 0.567, 0.8628], ["O", 0.8973, 0.5301, 0.267], ["O", 0.2818, 0.7502, 0.1448], ["Sn", 0.2532, 0.5251, 0.4407], ["O", 0.6784, 0.717, 0.6751], ["O", 0.0253, 0.3431, 0.7621], ["Sn", 0.928, 0.0856, 0.8467], ["Sn", 0.4575, 0.405, 0.3156], ["Sn", 0.2571, 0.9675, 0.4685], ["O", 0.4234, 0.3186, 0.1736], ["Dy", 0.5483, 0.6922, 0.5253], ["Sn", 0.051, 0.689, 0.5191], ["O", 0.7568, 0.9573, 0.6303], ["Sn", 0.0202, 0.7392, 0.8384], ["O", 0.6026, 0.5214, 0.617], ["Sn", 0.2083, 0.2404, 0.4367], ["Sn", 0.4066, 0.6228, 0.1287], ["Sn", 0.8907, 0.3415, 0.6563], ["Sn", 0.6759, 0.9449, 0.464], ["O", 0.814, 0.8709, 0.1752], ["O", 0.8467, 0.9421, 0.4036], ["O", 0.5807, 0.5202, 0.3778], ["O", 0.8772, 0.504, 0.0306], ["Sn", 0.8419, 0.7844, 0.3292], ["Sn", 0.7718, 0.8394, 0.7563], ["O", 0.6864, 0.3505, 0.1742], ["O", 0.1324, 0.5478, 0.1092], ["O", 0.3453, 0.3742, 0.443], ["O", 0.7401, 0.0941, 0.8447], ["O", 0.3479, 0.5372, 0.2762], ["Dy", 0.4573, 0.451, 0.7663], ["O", 0.8882, 0.1934, 0.3191], ["O", 0.5532, 0.2857, 0.3969], ["O", 0.5995, 0.9356, 0.0819], ["O", 0.3277, 0.1609, 0.7791], ["Sn", 0.717, 0.502, 0.2566], ["Sn", 0.2175, 0.5126, 0.9067], ["O", 0.1413, 0.3949, 0.3786], ["O", 0.3655, 0.8607, 0.3612], ["O", 0.7162, 0.1167, 0.4908], ["O", 0.5295, 0.0934, 0.6853], ["O", 0.0118, 0.7757, 0.23], ["O", 0.884, 0.1502, 0.6844], ["O", 0.1544, 0.823, 0.4645], ["Sn", 0.4721, 0.919, 0.2343], ["O", 0.8611, 0.6886, 0.7852], ["O", 0.843, 0.4957, 0.5949], ["O", 0.0941, 0.1073, 0.8259], ["O", 0.6026, 0.5584, 0.8384], ["O", 0.7596, 0.3833, 0.39], ["O", 0.5377, 0.8895, 0.551], ["Sn", 0.977, 0.6025, 0.1268], ["Sn", 0.2929, 0.8496, 0.9843], ["O", 0.1926, 0.7721, 0.8673], ["O", 0.7532, 0.6667, 0.2114], ["Sn", 0.924, 0.1938, 0.1367], ["O", 0.718, 0.2943, 0.6378], ["O", 0.3317, 0.5928, 0.804], ["O", 0.9695, 0.7481, 0.0098], ["O", 0.0212, 0.0567, 0.1664], ["Dy", 0.9329, 0.0968, 0.4825], ["Sn", 0.2012, 0.0662, 0.1604], ["O", 0.7655, 0.1341, 0.1447], ["Dy", 0.3989, 0.1351, 0.9505], ["O", 0.3882, 0.9514, 0.8751], ["O", 0.6787, 0.7819, 0.4023], ["O", 0.14, 0.6332, 0.3593], ["O", 0.5659, 0.169, 0.0366], ["O", 0.3099, 0.917, 0.6271], ["O", 0.4926, 0.3292, 0.6255], ["O", 0.4321, 0.7321, 0.9835], ["O", 0.1225, 0.0858, 0.4773], ["O", 0.2206, 0.2027, 0.269], ["Sn", 0.5526, 0.3531, 0.0613], ["Sn", 0.7047, 0.1236, 0.6716], ["Sn", 0.1903, 0.7843, 0.2903], ["Sn", 0.9742, 0.8999, 0.0968], ["O", 0.8724, 0.0032, 0.9959], ["O", 0.555, 0.523, 0.1329], ["Dy", 0.205, 0.363, 0.1412], ["Sn", 0.6748, 0.7816, 0.1103], ["O", 0.2458, 0.1833, 0.0432], ["Dy", 0.9541, 0.3733, 0.3552], ["O", 0.5894, 0.0112, 0.319], ["Sn", 0.5522, 0.7213, 0.8572], ["O", 0.2266, 0.2627, 0.6082], ["O", 0.0178, 0.3264, 0.1767], ["O", 0.334, 0.4953, 0.0343], ["Dy", 0.6934, 0.1918, 0.3097], ["Sn", 0.9596, 0.4078, 0.9176], ["O", 0.3694, 0.6282, 0.5227], ["Sn", 0.4656, 0.9287, 0.7088], ["O", 0.5221, 0.755, 0.1977], ["O", 0.9715, 0.2811, 0.5185], ["O", 0.1491, 0.9294, 0.0497], ["O", 0.8968, 0.6969, 0.4625], ["O", 0.9263, 0.9058, 0.803], ["O", 0.3517, 0.1196, 0.4729], ["O", 0.6984, 0.7383, 0.9517], ["Sn", 0.6957, 0.0596, 0.0104], ["O", 0.487, 0.3322, 0.9094], ["O", 0.0736, 0.758, 0.6746], ["O", 0.1261, 0.3664, 0.9608], ["Sn", 0.3923, 0.1963, 0.624], ["Sn", 0.6327, 0.3872, 0.5163], ["Dy", 0.2674, 0.7145, 0.6776], ["O", 0.1861, 0.9579, 0.2934], ["O", 0.8206, 0.4195, 0.8087], ["O", 0.3641, 0.9846, 0.1136], ["Sn", 0.7484, 0.5611, 0.727], ["O", 0.4535, 0.7537, 0.7177], ["O", 0.1548, 0.5669, 0.5797], ["O", 0.9153, 0.2337, 0.963], ["O", 0.6102, 0.8901, 0.8159], ["Sn", 0.1728, 0.2523, 0.782]]}, "structure_after_r2scan": {"lattice_angstrom": [[11.519, -0.284, 0.271], [-0.284, 11.618, 0.122], [0.271, 0.122, 11.579]], "sites_fractional": [["O", 0.2728, 0.4, 0.7958], ["O", 0.0531, 0.5646, 0.863], ["O", 0.9008, 0.5352, 0.2662], ["O", 0.2774, 0.7481, 0.1529], ["Sn", 0.251, 0.5214, 0.4408], ["O", 0.6975, 0.7201, 0.6536], ["O", 0.0247, 0.3406, 0.7645], ["Sn", 0.9243, 0.0877, 0.8409], ["Sn", 0.4567, 0.404, 0.3185], ["Sn", 0.2491, 0.9593, 0.4734], ["O", 0.4206, 0.3167, 0.1799], ["Dy", 0.5553, 0.6896, 0.5248], ["Sn", 0.0294, 0.6532, 0.5349], ["O", 0.7651, 0.9673, 0.6201], ["Sn", 0.018, 0.7372, 0.8385], ["O", 0.6242, 0.5198, 0.6094], ["Sn", 0.205, 0.2349, 0.443], ["Sn", 0.4041, 0.6228, 0.1318], ["Sn", 0.902, 0.3498, 0.6523], ["Sn", 0.6769, 0.9494, 0.4551], ["O", 0.8133, 0.8735, 0.1746], ["O", 0.8471, 0.9503, 0.3921], ["O", 0.5825, 0.5175, 0.3767], ["O", 0.8731, 0.4979, 0.0356], ["Sn", 0.8448, 0.788, 0.328], ["Sn", 0.7768, 0.8433, 0.7429], ["O", 0.683, 0.3526, 0.1751], ["O", 0.1346, 0.5568, 0.0897], ["O", 0.344, 0.373, 0.4526], ["O", 0.7345, 0.0966, 0.8434], ["O", 0.3468, 0.5332, 0.2792], ["Dy", 0.4564, 0.4497, 0.7716], ["O", 0.8893, 0.1987, 0.3188], ["O", 0.547, 0.2828, 0.3983], ["O", 0.5997, 0.9345, 0.0846], ["O", 0.3291, 0.1724, 0.7882], ["Sn", 0.7218, 0.5012, 0.2544], ["Sn", 0.2132, 0.5206, 0.9165], ["O", 0.1509, 0.3866, 0.3688], ["O", 0.3602, 0.8687, 0.3605], ["O", 0.7122, 0.123, 0.489], ["O", 0.5272, 0.0934, 0.6837], ["O", 0.008, 0.773, 0.2257], ["O", 0.8855, 0.1573, 0.6819], ["O", 0.1585, 0.8031, 0.4735], ["Sn", 0.4722, 0.9213, 0.2314], ["O", 0.8551, 0.6931, 0.7926], ["O", 0.8938, 0.5205, 0.5971], ["O", 0.0921, 0.1107, 0.8378], ["O", 0.6032, 0.5642, 0.83], ["O", 0.7625, 0.3859, 0.3908], ["O", 0.5404, 0.8877, 0.5484], ["Sn", 0.977, 0.6061, 0.1193], ["Sn", 0.2895, 0.8457, 0.9873], ["O", 0.1908, 0.7682, 0.8702], ["O", 0.7561, 0.6663, 0.2093], ["Sn", 0.9281, 0.1949, 0.1373], ["O", 0.7271, 0.3002, 0.6315], ["O", 0.3369, 0.6002, 0.812], ["O", 0.9631, 0.7508, 0.0077], ["O", 0.0209, 0.0585, 0.16], ["Dy", 0.9285, 0.0977, 0.4834], ["Sn", 0.2022, 0.0616, 0.1658], ["O", 0.7671, 0.1309, 0.1496], ["Dy", 0.4047, 0.1331, 0.951], ["O", 0.3906, 0.9501, 0.874], ["O", 0.6765, 0.7856, 0.393], ["O", 0.126, 0.6177, 0.3641], ["O", 0.5694, 0.1743, 0.0401], ["O", 0.3087, 0.9102, 0.6303], ["O", 0.4927, 0.3282, 0.6302], ["O", 0.4273, 0.735, 0.9877], ["O", 0.1161, 0.0762, 0.4854], ["O", 0.2166, 0.1962, 0.2739], ["Sn", 0.552, 0.3571, 0.0628], ["Sn", 0.705, 0.1269, 0.6697], ["Sn", 0.1786, 0.7776, 0.2989], ["Sn", 0.9726, 0.9034, 0.0906], ["O", 0.8684, 0.001, 0.9905], ["O", 0.5538, 0.5245, 0.1306], ["Dy", 0.2131, 0.3551, 0.1416], ["Sn", 0.6735, 0.7802, 0.1146], ["O", 0.2513, 0.1849, 0.0472], ["Dy", 0.9614, 0.3783, 0.3489], ["O", 0.5889, 0.0157, 0.3167], ["Sn", 0.5468, 0.7203, 0.8585], ["O", 0.2213, 0.2525, 0.6156], ["O", 0.0221, 0.3316, 0.1729], ["O", 0.3365, 0.4932, 0.0366], ["Dy", 0.6915, 0.1957, 0.3099], ["Sn", 0.9552, 0.4081, 0.916], ["O", 0.3715, 0.6236, 0.5214], ["Sn", 0.4659, 0.9242, 0.7059], ["O", 0.5161, 0.7531, 0.2035], ["O", 0.9786, 0.2865, 0.5133], ["O", 0.1496, 0.9292, 0.0496], ["O", 0.8973, 0.7201, 0.4694], ["O", 0.929, 0.9122, 0.7921], ["O", 0.3468, 0.1166, 0.4761], ["O", 0.6872, 0.7358, 0.9569], ["Sn", 0.6974, 0.0667, 0.0139], ["O", 0.4865, 0.3309, 0.9133], ["O", 0.0723, 0.742, 0.675], ["O", 0.1229, 0.3629, 0.9607], ["Sn", 0.387, 0.1922, 0.6249], ["Sn", 0.6294, 0.3808, 0.5146], ["Dy", 0.2675, 0.706, 0.6713], ["O", 0.1711, 0.9506, 0.2987], ["O", 0.821, 0.4258, 0.7997], ["O", 0.3638, 0.9858, 0.1143], ["Sn", 0.7558, 0.5674, 0.7197], ["O", 0.4599, 0.7488, 0.7114], ["O", 0.1533, 0.5512, 0.5847], ["O", 0.9051, 0.2355, 0.9647], ["O", 0.6142, 0.8847, 0.8067], ["Sn", 0.1736, 0.2592, 0.795]]}, "run_times": ["r²SCAN and HSE06 on the channel's crystal in our DFT code (4 atoms): 11 s on 16 vCPUs (Intel Xeon).", "melt, quench and vibrations of the glass with PET-MAD, 6 runs (116 atoms): 2,142 to 3,039 s each on 4 vCPUs (AMD EPYC).", "r²SCAN relaxation of the glass in our DFT code, 6 runs (116 atoms): 229 to 1,131 s each on 16 vCPUs (AMD EPYC, Intel Xeon).", "levels of the glass in our DFT code, once with HSE06 and twice with dielectric-dependent PBE0, 6 runs (116 atoms): 370 to 496 s each on 16 vCPUs (AMD EPYC).", "melt and quench of the insulator on the channel with PET-MAD, 10 runs (293 atoms): 762 to 4,343 s each on 16 vCPUs (AMD EPYC, Intel Xeon).", "r²SCAN relaxation of the stack in our DFT code, 10 runs (383 atoms): 339 to 1,789 s each on 16 vCPUs (AMD EPYC, Intel Xeon)."]}